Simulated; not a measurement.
{"formula": "HfSiO4", "space_group": "I4_1/amd", "property": "point defect", "of": {"defect": "interstitial Zn"}, "method": {"name": "DD-RSH-CAM supercell at one k-point, with the atoms relaxed from where r²SCAN left them after a search in PBEsol, and corrected for its size, with r²SCAN's changes of energy in a larger supercell of 252 atoms", "program": "VASP 6.6.1, with our DFT code for the band gap and the permittivities, and pydefect 0.10.1 for the correction", "known_error": "This sort of defect wasn't checked systematically, but donors' levels deeper than 0.1 eV were 0.4 eV from measured ones on average, and anion vacancies' 0.2 eV; those tests had no larger supercell and no relaxation in the hybrid. This method failed a later check on impurities of many sorts, though it would have passed without the cases in Ge. It missed 6 of 24 measured levels, and we allowed at most a fifth. With each missed one put at a band edge, it was off by 19% of the gap on average, and a guess of mid-gap by 28%. That leaves out 82 more, which it hadn't settled or hadn't been run for. Of the 17 in hosts other than Ge it missed 3, and was off by 14%, against that guess's 25%."}, "notes": ["Each charge's spin was chosen at a k-point that splits degenerate levels, and in PBEsol unless another came close there, so a higher one may be the true one. Only its likeliest places were calculated, so a lower one may have been missed. Only the nearest neighbours are listed, so longer bonds may be left out.", "The remaining notes are on the crystal's structure and ground state.", "The gap in r²SCAN is typically 20 to 30% too narrow, by our tests."], "caution": "Some of these results are doubtful; see the notes after them.", "values": {"host_band_gap_eV": 8.92, "stable_charges": null, "transition_levels": [{"charges": "+2/+1", "above_valence_band_eV": 6.56, "below_conduction_band_eV": 2.36}, {"charges": "+1/0", "above_valence_band_eV": 6.74, "below_conduction_band_eV": 2.18}, {"charges": "0/-1", "above_valence_band_eV": null, "below_conduction_band_eV": null}, {"charges": "-1/-3", "above_valence_band_eV": null, "below_conduction_band_eV": null}, {"charges": "-3/-4", "above_valence_band_eV": null, "below_conduction_band_eV": null}], "capture_of_a_carrier": {"charge_before": 1, "captures": "hole", "zero_phonon_line_eV": 6.56, "relaxation_energy_eV": 1.29, "mean_phonon_energy_meV": 80, "huang_rhys_factor": null, "classical_barrier_to_nonradiative_capture_eV": 5.38, "emission_peak_if_radiative_eV": 5.27, "emission_width_at_300_K_eV": 0.79}}, "structure": {"origin_choice": 2, "cell": {"a": 6.582, "c": 5.971}, "sites": [["Hf", "4a", 0, 0.75, 0.125], ["Si", "4b", 0, 0.25, 0.375], ["O", "16h", 0, 0.0654, 0.1949]], "relaxed_in": "r²SCAN", "starting_structure": "a measured one from the Crystallography Open Database"}, "ground_state": {"method": "r²SCAN", "program": "our DFT code", "energy_above_hull_meV_per_atom": 0, "magnetic_order": "none"}, "notes_on_the_results": {"notes": ["Charges from +2 to −4 were calculated, in a supercell of 96 atoms whose images lie 11.1 Å apart. There, at one mean-value k-point, away from Γ, VASP relaxed 26 defect structures with PBEsol, and then, with r²SCAN, the best at each charge that the defect held. A relaxation stops, often at its first step in the second functional, once it is predicted to gain under 4 meV more in the first or 8 meV in the second, and that gain is counted. One that runs out of steps may have up to 50 meV left. The size correction (after Kumagai and Oba) uses a static permittivity of 11.6.", "VASP then relaxed the perfect cell and seven of the defect's structures in DD-RSH-CAM, on the same lattice. The perfect cell's atoms moved by up to 0.01 Å, which gained 0.12 eV, and the defect's structures were given the same moves beforehand. The valence-band top is the perfect cell's highest level, moved by r²SCAN's step from its k-point to the true top. The gap of 8.92 eV is DD-RSH-CAM's by our DFT code on r²SCAN's structure, less the 0.03 eV by which relaxing narrowed it at the cell's k-point. These values leave out spin–orbit coupling, which hardly changes the ground state's gap. DD-RSH-CAM's share of exact exchange falls from 100% at short range to 27% at long range, which is the inverse of the crystal's electronic permittivity, and is half way between at 0.3 Å. Where a band edge is made of d levels whose shell isn't full, DD-RSH-CAM's gap can be far too wide: by 1 to 3 eV in the monoxides from MnO to NiO (Liu et al., 2020, J. Phys.: Condens. Matter 32, 015502). In our tests it is 0.7 eV too wide in TiO₂, whose shell is empty, and in LiCoO₂, whose cobalt has no moment, it is 6.5 eV where HSE06 gives 4.2.", "The study in r²SCAN has these doubts. At a charge of −1, but for the move of the conduction-band bottom to HSE06's, electrons are bound hardly more deeply than in the perfect crystal, if at all, and may lie on the host. So that charge isn't counted. Whether a charge more negative than 0 is stable isn't known, since that turns on an energy that this method can't give. The hybrid started only from its structures, so a level beside a charge of −1 isn't settled here either.", "At a charge of −2 it was run only without spin, between two states that have spin. So a lower state there may have been missed, and the level that skips it isn't settled.", "With r²SCAN, VASP also relaxed the states that are stable or nearly so in a larger supercell, of 252 atoms whose images lie 14.5 Å apart, and corrected them likewise. That changed their energies by −0.02 eV at +2, −0.07 eV at +1, −0.06 eV at 0, −0.09 eV at −1, +0.01 eV at −2, +0.01 eV at −3 and +0.07 eV at −4. DD-RSH-CAM wasn't run in that cell, and its energies at those charges are given the same changes.", "As the Fermi level rises through the gap, the defect's charge seems to go from +2 to +1, then 0, then −1, then −3, then −4. (+2/+1) lies 6.56 eV above the valence-band top and 2.36 eV below the conduction-band bottom. (+1/0) lies 6.74 eV above the valence-band top and 2.18 eV below the conduction-band bottom. (0/−1) isn't settled, and came out 7.31 eV above the valence-band top and 1.61 eV below the conduction-band bottom. (−1/−3) isn't settled, and came out 7.82 eV above the valence-band top and 1.10 eV below the conduction-band bottom. It takes more than one electron at once (negative U), and there the charge −2 lies 0.17 eV higher. (−3/−4) isn't settled, and came out 7.82 eV above the valence-band top and 1.10 eV below the conduction-band bottom.", "Counting from the valence-band top, the study from r²SCAN's energies, in HSE06's gap of 7.2 eV, has (+2/0) at 5.29 eV; (0/−1) at 6.04 eV; (−1/−2) at 6.33 eV; (−2/−3) at 6.40 eV; (−3/−4) at 6.60 eV. That puts (+2/0) 1.95 eV, (0/−1) 1.20 eV, (−1/−2) 0.91 eV, (−2/−3) 0.85 eV and (−3/−4) 0.64 eV below HSE06's conduction-band bottom. Not all of that study's levels are settled.", "At a charge of +2, it has 6 O at 1.89 to 2.24 Å. At a charge of +1, with one unpaired electron and 68% of the atoms' spin on one Hf, it has 4 O at 1.96 to 1.99 Å. At a charge of 0, it has 3 O at 2.02 to 2.08 Å, and one O atom has moved 0.8 Å away from it. At a charge of −1, with one unpaired electron and 68% of the atoms' spin on one Hf, it has 3 O at 2.03 to 2.26 Å and 1 Si at 2.22 Å, and one O atom has moved 0.7 Å away from it. At a charge of −3, with one unpaired electron and 69% of the atoms' spin on two Hf and one Zn, it has 2 Si at 2.33 Å, 4 O at 2.44 to 2.50 Å and 4 Hf at 2.71 to 3.11 Å, and 2 O atoms have moved 1.4 Å away from it.", "The defect's own relaxation in DD-RSH-CAM gained 0.02 eV at +2, 0.16 eV at +1, 0.18 eV at 0, 0.12 eV at −1, 0.13 eV at −2, 0.12 eV at −3 and 0.16 eV at −4.", "At a charge of +1 the defect can capture a hole from the valence-band top, which frees 6.56 eV. The atoms then move, by 7.0 amu^½ Å in mass-weighted distance, and give 1.29 eV to phonons, so the emission peaks at 5.27 eV. Of that relaxation, 0.35 eV is the correction for the cell's size, mostly for the ions' polarisation beyond it. The motion and its forces are only those within the cell. By the forces that set off that motion, the phonons' mean energy is 80 meV, and so the Huang–Rhys factor is 16. That makes the band 0.76 eV wide at half its height in the cold, and 0.79 eV at 300 K. The two states' parabolas cross 5.4 eV up, which is the classical barrier to capture without light. Any error in DD-RSH-CAM's gap passes into these energies. Stiff modes rule the phonons' mean energy, and far softer ones the atoms' motion, so that Huang–Rhys factor can't be trusted. This hybrid's light wasn't checked against measurement.", "The charge +1 is stable by only 0.09 eV, which is within this method's error, so it may not be stable at all.", "This defect has no settled list of stable charges in HSE06 or DD-RSH-CAM, so the functionals aren't compared on those, or on whether it has donor or acceptor levels. The one level that can be compared is (+2/0): r²SCAN and HSE06 put it 73% and 75% of the way up their gaps, and differ by 2% of the gap. Levels that aren't settled in HSE06 or DD-RSH-CAM are left out of this comparison, and the functionals may differ more on those. These results aren't independent: each hybrid starts from r²SCAN's structures and spins and tries no other charge, and r²SCAN takes HSE06's band edges.", "Across a series of dopants between the atoms in this crystal, r²SCAN, HSE06 and DD-RSH-CAM agree on the trend of the levels that all three give as values. Among 6 dopants, 15 pairs of those levels have the same charges and lie at least 5% of the gap apart in some functional, and all three put 15 of these pairs in the same order. That leaves out any level that one of them doesn't settle, on which they may agree less. On whether a dopant can turn positive, negative, both or neither anywhere in the gap, they agree for 5 of the 5 whose stable charges all three give."]}, "run_times": {"this_property": ["Our DFT code, r²SCAN DFPT permittivity and Born charges with their ground state (12 atoms, 4×4×4 k-mesh, further k-points of its own for the field's response): 7 s on 4 vCPUs (AMD EPYC 9R45).", "Our DFT code, RPA@r²SCAN dielectric matrix at one q-point with its ground state (12 atoms, 4 k-points, 1,161 empty bands, 150 eV screening cutoff): 13 s on 16 vCPUs (AMD EPYC).", "Our DFT code, DD-RSH-CAM single point (12 atoms, 45 k-points): 21 s on 16 vCPUs (AMD EPYC).", "Our DFT code, DD-RSH-CAM's screened stand-in single point with band energies (12 atoms, 45 k-points, bands at 6 k-points): 49 s on 16 vCPUs (AMD EPYC).", "Our DFT code, r²SCAN single point (12 atoms, 4×4×4 k-mesh): 4 s on 4 vCPUs (AMD EPYC 9R45).", "Our DFT code, HSE06 single point with band energies (12 atoms, 45 k-points, bands at 6 k-points): 41 s on 16 vCPUs (AMD EPYC).", "Our DFT code, r²SCAN single point with band energies (12 atoms, 192 k-points, bands at 4 k-points): 10 s on 4 vCPUs (AMD EPYC).", "Our DFT code, r²SCAN DFPT Γ-point phonons, permittivity and Born charges with their ground state (12 atoms, 4×4×4 k-mesh, further k-points of its own for the field's response): 31 s on 4 vCPUs (AMD EPYC 9R45).", "pydefect, finite-size charge corrections, 42 runs: 1 to 3 s each on 4 vCPUs, summing to 90 s.", "Its runs, timed or not, include those on the perfect crystal, and the semilocal search for the defect's structures."]}}